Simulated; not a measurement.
{"formula": "HfN", "space_group": "Fm-3m", "property": "dilute substitutional solute", "of": {"solute": "W"}, "method": {"name": "r²SCAN supercell, relaxed in a fixed cell and corrected for its strain", "program": "dft", "known_error": "In pure non-magnetic metals, plain r²SCAN missed 22 measured heats of solution by 0.13 eV on average and up to 0.5, 32 changes of volume by 0.6 Å³ and up to 3.8, with transition metals' the worst, and 18 bindings with a vacancy by 0.07 eV and up to 0.2, and all three heats at saturation were 0.3 to 0.7 eV too high; no compound was checked."}, "notes": ["One atom of W took the place of one of Hf or N in a supercell of 54 atoms that repeats every 9.6 Å, and the atoms were relaxed in the fixed cell. Each of two unlike sites was calculated.", "No site between the atoms was calculated. Each relaxation kept its starting symmetry, so a lower form with less would have been missed. Zero-point motion and the entropy of vibrations are left out.", "The values leave out spin–orbit coupling.", "The remaining notes are on the crystal's structure and ground state.", "A real form can lie above another if it is made at high pressure or temperature. DFT can also misrank two forms, as r²SCAN puts rutile above anatase, and hcp Co above bcc."], "caution": "The crystal's structure or ground state is in some doubt; see the notes after the results.", "structure": {"cell": {"a": 4.525}, "sites": [["Hf", "4a", 0, 0, 0], ["N", "4b", 0.5, 0.5, 0.5]], "relaxed_in": "r²SCAN", "starting_structure": "a measured one from the Crystallography Open Database"}, "values": {"replaces": "Hf", "heat_of_solution_from_its_element_eV": 2.55, "chemical_potential_of_the_replaced_atom_for_that_heat_from_its_element_eV": -1.16, "heat_of_solution_at_saturation_eV": 2.55, "change_of_volume_Å3_per_solute_atom": -2.7}, "ground_state": {"method": "r²SCAN", "program": "dft", "energy_above_hull_meV_per_atom": 39, "magnetic_order": "none"}, "notes_on_the_results": {"notes": ["Its heat of solution on Hf is 2.55 eV, counted from bcc W (space group Im-3m). That is for the growth of the host that favours the solute most, with a chemical potential, counted from the element at 0 K, of −1.16 eV for Hf, in equilibrium with solid Hf₁₁N₁₂ from OQMD. It would be 9.47 eV on N, in the growth that favours each. So those differences aren't site preferences. In a growth in which the host is poorest in Hf, the W prefers the site of Hf to that of N by 7.55 eV. In a growth in which the host is poorest in N, the W prefers the site of Hf to that of N by 6.29 eV. None of the compounds of W that were calculated would form first in that growth, so the heat at saturation is the same. The higher that is, the less dissolves.", "Relaxing moves the nearest atoms: 6 N by 0.04 Å outwards on average. By the cell's stress and the host's bulk modulus, each atom of W would shrink the crystal by 2.7 Å³, or 23% of a mean atom's volume. The W has next to no moment.", "The remaining notes are on the crystal's structure and ground state.", "The crystal lies 39 meV per atom above another structure of this formula, one from OQMD in space group P6_3/mmc."]}, "run_times": {"this_property": ["Choice of a supercell: 3 s on 16 vCPUs (AMD EPYC).", "r²SCAN single point, 3 runs (2 atoms, 18×18×18 k-mesh): 5 to 7 s each on 4 vCPUs (AMD EPYC), summing to 17 s.", "r²SCAN single point, 4 runs (54 atoms): from 20 s (3×3×3 k-mesh, spin-polarised) to 35 s (6×6×6 k-mesh) on 16 vCPUs (AMD EPYC), summing to 1.8 min.", "r²SCAN relaxation in a fixed cell, 4 runs (54 atoms, 3×3×3 k-mesh): from 15 s (4 steps) to 29 s (6 steps) on 16 vCPUs (AMD EPYC), summing to 89 s.", "Together these used 55 vCPU-minutes.", "Its runs, timed or not, include those on the perfect crystal, but not any shared ones behind its elements' energies and its competing phases."]}}